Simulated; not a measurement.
{"formula": "CoAs2", "space_group": "Pbca", "property": "refractive index and optical absorption", "method": {"name": "r²SCAN by independent particles, moved to HSE06's gap, without excitons, local fields, phonons or spin–orbit coupling", "program": "dft", "known_error": "In our tests on 54 crystals with direct gaps over 1.2 eV, it missed the refractive index measured below the gap by 3% on average, while Abbe numbers were about a quarter too high, and absorption near the edge was often only half the measured."}, "notes": ["The onsets share the error of HSE06's gap. In our tests on eight compounds of Cr, Fe, Co or Ni without moments, HSE06's gap was always wider than the measured one, by 0.5 to 2.3 eV, about as much as it lay above plain r²SCAN's.", "The remaining notes are on the crystal's structure and ground state.", "r²SCAN puts the magnetic metals Cr, Fe and Co too low in energy beside many of their compounds, so one that has been made can seem unstable, most of all where that element is among its competing phases."], "caution": "Some of these results are doubtful; see the notes after them.", "structure": {"cell": {"a": 5.855, "b": 5.884, "c": 10.613}, "sites": [["Co", "8c", 0.0032, 0.1138, 0.1138], ["As", "8c", 0.1255, 0.0082, 0.6769], ["As", "8c", 0.1414, 0.2433, 0.9242]], "relaxed_in": "r²SCAN", "starting_structure": "a guess, made by putting other elements into another crystal's structure, and relaxing or resizing it with learned potentials"}, "values": {"refractive_index_at_long_wavelengths": 4.81, "electronic_permittivity": 23.1, "refractive_index_at_589_nm": 5.4, "refractive_index_at_589_nm_by_polarisation": {"along a": 5.22, "along b": 5.23, "along c": 5.74}, "birefringence_at_long_wavelengths": 0.13, "birefringence_at_589_nm": 0.516, "abbe_number": null, "onset_of_direct_absorption_at_1_per_μm_eV": 1.25, "onset_above_band_gap_eV": 0.3, "onset_of_direct_absorption_at_10_per_μm_eV": 1.46, "direct_absorption_at_589_nm_per_μm": 37, "efficiency_of_an_ideal_solar_cell_0.5_μm_thick_by_direct_absorption_percent": 24.6}, "ground_state": {"method": "r²SCAN", "program": "dft", "energy_above_hull_meV_per_atom": 35, "magnetic_order": "none"}, "notes_on_the_results": {"notes": ["Every transition is moved up by 0.37 eV, which makes the least direct gap 0.95 eV, as in HSE06. That is also its band gap.", "The transition across r²SCAN's least direct gap, at Γ, is weak: its Kane energy 2|p|²/m is 0.06 eV, as a mean over polarisations (0.18 along a, 0.00 along b and 0.00 along c). The first transition at that point whose mean Kane energy is 1 eV or more lies 0.95 eV higher.", "Some polarisation reaches 1 per μm at 1.24 eV, and at 1.32 eV all of them do, a spread of 0.09 eV. By axis, it is first reached at 1.32 eV along a, 1.24 eV along b and 1.32 eV along c.", "Up to 8 eV, the mean ε₂, smoothed by 0.1 eV, has a peak of 32 at 3.5 eV.", "Light of 589 nm lies above the direct gap, so the index there is the real part of a complex one, which we haven't tested and which can change fast with the wavelength. The mean index rises by 0.0761 from 656 to 486 nm, for an Abbe number of 57.8, which doesn't count, since the crystal absorbs at or near those wavelengths.", "Sunlight (AM1.5G) offers 50.9 mA/cm² above the band gap of 0.95 eV, of which a film 500 nm thick on a mirror, with no reflection at its front, absorbs 40.6. With only the radiative loss of a perfect absorber with that gap, a film's efficiency would be 24.6%.", "If this gap lies between the filled and the empty d levels of Co, HSE06 may overstate it, since in pyrite it sets such levels over 1 eV farther apart than GW does (Zhang and Jiang, 2021, Front. Chem. 9, 747972). The onsets would then be too high, and the index too low.", "The remaining notes are on the crystal's structure and ground state.", "The crystal lies 35 meV per atom above another structure of this formula, a measured one (COD 9009908) in space group P2_1/c.", "At its size, the gap in r²SCAN is typically 20 to 40% too narrow, by our tests, and can be under half the real one."]}, "run_times": {"this_property": ["HSE06 single point with band energies (24 atoms, 75 k-points, bands at 10 k-points): 48 s on 32 vCPUs (AMD EPYC).", "r²SCAN single point with independent-particle optics (24 atoms, 90 k-points, 45-point k-mesh for the optics, 305 bands, k·p interpolation between the k-points): 1.9 min on 4 vCPUs (AMD EPYC).", "r²SCAN single point with independent-particle optics (24 atoms, 90 k-points, 1 k-point for the optics, 72 empty bands): 45 s on 4 vCPUs (AMD EPYC).", "Together these used 36 vCPU-minutes."]}}